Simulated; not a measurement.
{"formula": "CaLa2Mn3O9", "space_group": "P-3c1", "property": "electric field gradients and quadrupole couplings", "method": {"name": "r²SCAN+U (U = 1.7 eV on Mn)", "program": "dft", "known_error": "In our tests on 74 crystals, none a known magnet or with a U, 83 quadrupole couplings lay typically 10% from the measured ones, but small ones can be far off, and in four salts with nearly degenerate d orbitals Fe's Mössbauer splittings were mostly 1.6 to 3 times too large."}, "notes": ["The gradients are for atoms at rest. Vzz is the tensor's principal value of largest size. A coupling is the size of eQVzz/h, for the isotope's tabulated quadrupole moment Q (Stone, IAEA, INDC(NDS)-0833, 2021). A site's number counts its element's sites in the structure's order.", "The gradients are those of the magnetic state, whose order, uneven filling of the orbitals or slight distortion can give a site a gradient or an asymmetry that the structure's symmetry forbids. Where it makes a site's atoms differ, the largest is given. An NQR line leaves out the hyperfine field of that order, which would split it.", "The remaining notes are on the crystal's structure and ground state.", "r²SCAN+U can choose the wrong magnetic order, or give one to a crystal that really has none."], "caution": "Some of these results are doubtful; see the notes after them.", "structure": {"cell": {"a": 5.487, "c": 13.246}, "sites": [["Ca", "2a", 0, 0, 0.25], ["La", "4d", "1/3", "2/3", 0.0863], ["Mn", "2b", 0, 0, 0], ["Mn", "4d", "1/3", "2/3", 0.3322], ["O", "6f", 0.4343, 0, 0.25], ["O", "12g", 0.1143, 0.3377, 0.9177]], "relaxed_in": "r²SCAN+U (U = 1.7 eV on Mn)", "starting_structure": "a calculated one from the Alexandria database"}, "values": {"sites": {"Ca": {"Vzz_1e21_V_per_m2": 2.69, "asymmetry": 0.0, "isotope": "43Ca", "quadrupole_coupling_size_MHz": 2.65, "highest_NQR_line_MHz": 0.568}, "La": {"Vzz_1e21_V_per_m2": 5.86, "asymmetry": 0.0, "isotope": "139La", "quadrupole_coupling_size_MHz": 29.2, "highest_NQR_line_MHz": 6.26}, "Mn1": {"Vzz_1e21_V_per_m2": 0.45, "asymmetry": 0.0, "Vzz_axis": "along c", "isotope": "55Mn", "quadrupole_coupling_size_MHz": 3.57, "highest_NQR_line_MHz": 1.07}, "Mn2": {"Vzz_1e21_V_per_m2": 0.3, "asymmetry": 0.0, "Vzz_axis": "along c", "isotope": "55Mn", "quadrupole_coupling_size_MHz": 2.4, "highest_NQR_line_MHz": 0.72}, "O1": {"Vzz_1e21_V_per_m2": 8.32, "asymmetry": 0.21, "isotope": "17O", "quadrupole_coupling_size_MHz": 5.15, "highest_NQR_line_MHz": 1.53}, "O2": {"Vzz_1e21_V_per_m2": 8.03, "asymmetry": 0.04, "isotope": "17O", "quadrupole_coupling_size_MHz": 4.97, "highest_NQR_line_MHz": 1.49}}}, "ground_state": {"method": "r²SCAN+U", "program": "dft", "energy_above_hull_meV_per_atom": 0, "magnetic_order": "ferromagnetic", "kind_of_order_is_decided_in_this_method": false}, "notes_on_the_results": {"notes": ["By Löwdin's projections, Mn1's d orbitals hold 5.05 electrons, and dxy + dx²−y² − (dxz + dyz)/2 − dz² is −0.01, with z along the axis of Vzz; Mn2's d orbitals hold 5.03 electrons, and dxy + dx²−y² − (dxz + dyz)/2 − dz² is −0.01, with z along the axis of Vzz. These counts move charge from anions to cations, so they compare only between sites with like neighbours, and to about 0.03 electron. A positive imbalance makes Vzz more positive, but uneven p orbitals, which aren't counted, often outweigh it.", "At Ca, La, O1 and O2, a coarser mesh of k-points may change the gradient by up to a quarter, or by 0.04 × 10²¹ V/m² where it is small.", "The remaining notes are on the crystal's structure and ground state.", "The Mn ions lie on a symmetry axis and, by a rough count from the net moment, may have their d level partly filled, and no run started from a Jahn–Teller distortion that alternates from ion to ion. So r²SCAN+U could have missed a gap that needs such a distortion, or an order of the orbitals or charges.", "The electrons with a U may settle in several states, and this is the lowest that a search found in this cell.", "The ground state's Fermi level lies about 1.3 eV above a gap of about 0.3 eV, with 4 electrons between them for every 30 atoms.", "The crystal comes out as a metal with its U, which suits insulators: a U favours moments, and an order of charges or orbitals that would open a gap can be missed."]}, "run_times": {"this_property": ["r²SCAN+U single point with electric field gradients, 2 runs (30 atoms, spin-polarised): 31 s (243 k-points) and 70 s (400 k-points) on 16 vCPUs.", "r²SCAN+U single point (30 atoms, 243 k-points, spin-polarised): 97 s on 16 vCPUs (Intel Xeon).", "Together these used 53 vCPU-minutes."]}}